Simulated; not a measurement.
{"subject": "GaSb with Si on 1.56% of the Sb sites (2.7×10²⁰ cm⁻³)", "series": ["Dopants on 1.56% of the Sb sites of GaSb (2.7×10²⁰ cm⁻³)", "Si on Sb in GaSb"], "host": {"name": "GaSb", "space_group": "F-43m", "conventional_vectors_ang": {"a": [0.0, 0.0, -6.105], "b": [0.0, 6.105, 0.0], "c": [6.105, 0.0, 0.0]}, "about": "Its lattice was relaxed beforehand in our DFT code, with r²SCAN+rVV10.", "conduction_edge_at": "Γ", "valence_edge_at": "Γ"}, "cell": {"about": "One neutral dopant in a periodic cell with the undoped lattice, so the dopants form an ordered array, all of them substitutional, with no pairs, clusters or compensating defects. It doesn't show whether so much can be dissolved, or how much of it would be active in a real sample. In particular, one neutral dopant can't form a negative DX centre by taking another's electron.", "formula": "Ga64Sb63Si", "nearest_dopants_apart_ang": 17.3, "vectors_ang": [[0.0, 12.209, 12.209], [12.209, 0.0, 12.209], [12.209, 12.209, 0.0]]}, "structure": {"method": "r²SCAN in VASP 6.6.1 (our patched build), on a k-mesh of 3×3×3, through Γ, with our own optimiser. PBEsol first relaxed 6 starts with no symmetry in a cell of 64 atoms: the dopant on its site, with its neighbours moved out or in, with a bond broken in either of two ways, and shaken. r²SCAN then relaxed the lowest few there, each with the symmetry that it nearly had, and the best once more with no symmetry and a bond stretched. The lowest, and up to three others that might be lower at this concentration, were then relaxed in this cell. A form with less symmetry is taken only if it's lower by about 0.03 eV. In r²SCAN, a dopant whose valence differs from the replaced atom's began with a moment, and unless one is given lost it, or was lower without it. A hybrid's own relaxation, which wasn't run, might trap a carrier that this leaves free.", "site": "Sb site, beside 4 Ga", "point_group": "-43m", "keeps_the_site's_symmetry": true, "dopant's_move_ang": 0.0, "bonds_ang": ["Ga 2.420", "Ga 2.420", "Ga 2.420", "Ga 2.420"], "the_replaced_atom's_bonds_ang": ["Ga 2.643", "Ga 2.643", "Ga 2.643", "Ga 2.643"], "atoms_near_the_dopant_ang": ["Si 0.000 0.000 0.000", "Ga -1.397 1.397 1.397", "Ga -1.397 -1.397 -1.397", "Ga 1.397 1.397 -1.397", "Ga 1.397 -1.397 1.397"]}, "lattice_strain": {"method": "r²SCAN in VASP 6.6.1 (our patched build): the doped cell's stress, less the undoped cell's and corrected for the plane waves' cutoff and the forces left on its atoms, over the host's stiffness. This is the strain that would free the cell, to first order, averaged over the dopant's orientations. It includes the free carriers' own effect. The bands below are at the undoped lattice, and the gap's further change is the undoped host's under this strain, in r²SCAN.", "known_error": "Against measured lattices, for 17 dopants in Si, Ge, diamond, GaAs, GaSb and two oxides, the median error in the strain over the dopants' density was 0.25 Å³, or 9%, with every sign right, which passed our check. In those oxides, Nb's in SrTiO₃ was 1% too large, and Sn's in In₂O₃ 37% too small. It has no layered host.", "mean_linear_strain_percent": -0.152, "linear_strain_over_the_dopants'_density_ang3": -5.54, "gap's_further_change_eV": 0.035}, "bands": {"method": "Each method is a self-consistent run in VASP 6.6.1 (our patched build) on the structure above, with a Gaussian smearing of 0.08 eV and no spin–orbit coupling. Our own script unfolds its orbitals by projecting them on the host's Bloch states. A doped cell's band edge is where most of the weight of the host's edge state has gone, so the dopant's own states may lie in the gap beyond it. Where the dopant splits degenerate states, an edge or valley is the mean of those that fold onto one k-point of the cell. Changes are from the same cell with no dopant, and an edge's own shift is against the mean potential at the cores of the host's atoms beyond the dopant's neighbours. A share on an atom is that of the weight within all the atoms' spheres. Carriers count as free where over half of their orbital (or 35%, if that gives a whole number of them) lies on the host's few states nearest the edge, or nearly all on its nearest dozen, and the edge itself holds some. Two filled orbitals that share one such state evenly count as one. The plane waves reach 430 eV, with the PAW files Ga_d_GW, Sb_GW and Si_GW. The undoped host's Fermi surface for that many carriers comes from fine k-meshes of its primitive cell, in the same method, at 0 K, and gives the rigid bands' values. The unfolded band's shift and slope at 4 pairs of k-points then give the values with the dopant, and those with the same carriers in a uniform background in its place. Those points lie away from the array's Bragg planes, on HSE06's surface for the nearest of 0.5, 1, 2 or 3 carriers in the cell. An ordered array also slows an orbital just by mixing in the host's states that it folds nearby, as a random alloy wouldn't. So the slope is divided by that which the same mixture of up to 14 of the nearest would have in the rigid bands. The Fermi level and the edges keep the array's repulsion between those states, except among nearly level ones, whose mean is taken. The optical mass is ne²/ε₀ωp², with ωp unscreened, so a measured plasma edge lies lower by about √ε∞. It has no enhancement by phonons. None of these functionals has the carriers' dynamical screening, which narrows a real doped crystal's gap, and only the hybrid has part of their exchange. The absorption edge is the lowest vertical transition that the carriers don't block, whether or not it's allowed, with no excitons or band tails. The band that holds no carriers is taken to shift as its edge does. The array folds host states near the valence edge onto each other, and the dopant's self-consistent potential mixes them. The scattering potential is the root-mean-square matrix element between those that first become nearly level, about 0.22 eV from the edge and 0.45 Å⁻¹ apart, times the cell's volume. Where a second band is nearly level at the same wavevector, the mean includes the element with it too, which may be zero by symmetry. In the Born approximation the rate of scattering between them goes as its square. It isn't a mobility, and says nothing of scattering between other states. It's left out where the dopant mixes them strongly with further levels.", "known_error": "The masses missed our check against measured plasma energies: for 10 pairs of host and dopant, HSE06's median error was 32%, and the meta-GGAs' 19 to 34%. In HSE06, Mo in In₂O₃ got no mass, and counts as a miss. P in Ge was within 1%, Sn in In₂O₃ about 10% too light, C in GaAs 45% too heavy, and Nb in SrTiO₃ 65% too light. Two labs' masses for Al in ZnO themselves differ by a factor of 1.8. The rise of the absorption edge, or of the Fermi level over the valence edge, missed our check: for 10 donors in oxides and GaN, HSE06's was always above the measured one, by a median of 0.24 eV, or 82%, and the meta-GGAs' by 0.23 to 0.29 eV. It had the right order in 39 of the 41 pairs of one lab's samples that differ by over 0.05 eV. The gap's narrowing by carriers missed our check: for Si in β-Ga₂O₃ and Zn in GaAs, HSE06 gave only about 12% of that inferred from measurements, and the meta-GGAs about 5%. In our tests on F in ZnO and Al in Si, a cutoff of 620 eV with finer grids moved the meta-GGAs' change of gap, Fermi level and mass by at most 1%. For Al in 54 atoms of Si, a finer k-mesh moved HSE06's by 3%, 1% and under 1%. The array's shape matters. For 147 dopants in two shapes of cell, scaled to one concentration, r²SCAN's change of gap differed by a median of 0.012 eV (28% of it), and for one in ten by over 0.04 eV, or more than its own size. Between two shapes of cell, for 120 donors and acceptors in r²SCAN, the dopant's effect on the Fermi level differed by a median of 0.006 eV (2% of its depth), and for one in ten by over 0.04 eV (9%). Its effect on the mass differed by under 4% of the mass for nine in ten. ", "r²SCAN, a meta-GGA": {"k_mesh": "3×3×3, through Γ", "spin": "It was run without spin.", "outcome": "Each dopant gives 1 free hole to the host's valence band, or 2.7×10²⁰ cm⁻³.", "gap_change_eV": -0.003, "conduction_edge": {"shift_eV": 0.022, "weight_kept_percent": 99, "on_the_dopant_percent": 0.5}, "valence_edge": {"shift_eV": 0.024, "weight_kept_percent": 99, "on_the_dopant_percent": 0.8}, "next_valleys": [{"band": "conduction", "at": "L", "from_the_edge_when_undoped_eV": 0.194, "change_eV": -0.004}, {"band": "conduction", "at": "0.81 of the way from Γ to X", "from_the_edge_when_undoped_eV": 0.558, "change_eV": -0.006}], "free_holes": {"with_the_dopant": {"fermi_level_below_the_valence_edge_eV": 0.162, "fermi_level_below_the_conduction_edge_eV": 0.665, "absorption_edge's_rise_eV": 0.295, "optical_mass_in_electron_masses": 0.297, "unscreened_plasma_energy_eV": 1.13}, "undoped_in_a_uniform_background": {"gap_change_eV": 0.0, "fermi_level_below_the_valence_edge_eV": 0.163, "absorption_edge's_rise_eV": 0.3, "optical_mass_in_electron_masses": 0.296, "unscreened_plasma_energy_eV": 1.13}, "undoped_with_rigid_bands": {"fermi_level_below_the_valence_edge_eV": 0.163, "absorption_edge's_rise_eV": 0.3, "optical_mass_in_electron_masses": 0.295, "unscreened_plasma_energy_eV": 1.13, "states_at_the_fermi_level_per_eV_cm3": 2.6e+21}, "rigid_bands'_change_with_spin_orbit_coupling": {"fermi_level's_depth_eV": 0.139, "optical_mass_percent": 25}}, "band_at_the_fermi_surface": {"slope_over_the_undoped_band's": 0.99, "at_each_pair_of_k_points": [0.99, 0.99, 0.99, 0.99], "with_only_the_seven_nearest_put_down_to_the_array": 0.99, "with_the_array's_own_slowing": 0.99, "weight_kept_percent": 99, "on_the_dopant_percent": 0.8, "mostly_in_its_shell": "p", "on_the_replaced_atom_when_undoped_percent": 1.2}, "scattering_potential_for_holes_eV_ang3": 25.0}, "TASK, a meta-GGA made for band gaps": {"k_mesh": "3×3×3, through Γ", "spin": "It was run without spin.", "outcome": "Each dopant gives 1 free hole to the host's valence band, or 2.7×10²⁰ cm⁻³.", "gap_change_eV": -0.008, "conduction_edge": {"shift_eV": 0.018, "weight_kept_percent": 99, "on_the_dopant_percent": 0.5}, "valence_edge": {"shift_eV": 0.026, "weight_kept_percent": 99, "on_the_dopant_percent": 0.8}, "next_valleys": [{"band": "conduction", "at": "L", "from_the_edge_when_undoped_eV": 0.217, "change_eV": -0.005}, {"band": "conduction", "at": "0.81 of the way from Γ to X", "from_the_edge_when_undoped_eV": 0.67, "change_eV": -0.006}], "free_holes": {"with_the_dopant": {"fermi_level_below_the_valence_edge_eV": 0.174, "fermi_level_below_the_conduction_edge_eV": 1.072, "absorption_edge's_rise_eV": 0.3, "optical_mass_in_electron_masses": 0.287, "unscreened_plasma_energy_eV": 1.15}, "undoped_in_a_uniform_background": {"gap_change_eV": 0.0, "fermi_level_below_the_valence_edge_eV": 0.175, "absorption_edge's_rise_eV": 0.309, "optical_mass_in_electron_masses": 0.286, "unscreened_plasma_energy_eV": 1.15}, "undoped_with_rigid_bands": {"fermi_level_below_the_valence_edge_eV": 0.175, "absorption_edge's_rise_eV": 0.309, "optical_mass_in_electron_masses": 0.285, "unscreened_plasma_energy_eV": 1.15, "states_at_the_fermi_level_per_eV_cm3": 2.5e+21}}, "band_at_the_fermi_surface": {"slope_over_the_undoped_band's": 0.99, "at_each_pair_of_k_points": [0.99, 0.99, 0.99, 0.99], "with_only_the_seven_nearest_put_down_to_the_array": 0.99, "with_the_array's_own_slowing": 0.99, "weight_kept_percent": 99, "on_the_dopant_percent": 0.8, "mostly_in_its_shell": "p", "on_the_replaced_atom_when_undoped_percent": 1.2}, "scattering_potential_for_holes_eV_ang3": 26.0}, "LAK, a meta-GGA made for gaps and bonding": {"k_mesh": "3×3×3, through Γ", "spin": "It was run without spin.", "outcome": "Each dopant gives 1 free hole to the host's valence band, or 2.7×10²⁰ cm⁻³.", "gap_change_eV": -0.005, "conduction_edge": {"shift_eV": 0.021, "weight_kept_percent": 99, "on_the_dopant_percent": 0.5}, "valence_edge": {"shift_eV": 0.026, "weight_kept_percent": 100, "on_the_dopant_percent": 0.8}, "next_valleys": [{"band": "conduction", "at": "L", "from_the_edge_when_undoped_eV": 0.129, "change_eV": -0.002}, {"band": "conduction", "at": "0.81 of the way from Γ to X", "from_the_edge_when_undoped_eV": 0.464, "change_eV": -0.003}], "free_holes": {"with_the_dopant": {"fermi_level_below_the_valence_edge_eV": 0.162, "fermi_level_below_the_conduction_edge_eV": 0.918, "absorption_edge's_rise_eV": 0.288, "optical_mass_in_electron_masses": 0.304, "unscreened_plasma_energy_eV": 1.12}, "undoped_in_a_uniform_background": {"gap_change_eV": -0.003, "fermi_level_below_the_valence_edge_eV": 0.164, "absorption_edge's_rise_eV": 0.291, "optical_mass_in_electron_masses": 0.302, "unscreened_plasma_energy_eV": 1.12}, "undoped_with_rigid_bands": {"fermi_level_below_the_valence_edge_eV": 0.164, "absorption_edge's_rise_eV": 0.294, "optical_mass_in_electron_masses": 0.302, "unscreened_plasma_energy_eV": 1.12, "states_at_the_fermi_level_per_eV_cm3": 2.6e+21}}, "band_at_the_fermi_surface": {"slope_over_the_undoped_band's": 0.99, "at_each_pair_of_k_points": [0.99, 0.99, 0.99, 0.99], "with_only_the_seven_nearest_put_down_to_the_array": 0.99, "with_the_array's_own_slowing": 0.99, "weight_kept_percent": 99, "on_the_dopant_percent": 0.8, "mostly_in_its_shell": "p", "on_the_replaced_atom_when_undoped_percent": 1.2}, "scattering_potential_for_holes_eV_ang3": 24.0}, "no_result": {"HSE06": "It wasn't run in this cell."}}, "run_times": ["PBEsol relaxation of a doped cell in VASP, 6 runs (64 atoms): 127 to 321 s each on 16 vCPUs (AMD EPYC).", "r²SCAN relaxation of a doped cell in VASP, 3 runs (64 to 128 atoms): 1,486 to 5,941 s each on 32 vCPUs (AMD EPYC).", "r²SCAN bands of the doped cell in VASP (128 atoms): 6,353 s on 32 vCPUs (Intel Xeon).", "r²SCAN bands of the undoped cell in VASP (128 atoms): 14,123 s on 32 vCPUs (Intel Xeon).", "r²SCAN bands of the undoped cell with carriers in a uniform background in VASP (128 atoms): 8,638 s on 32 vCPUs (AMD EPYC).", "TASK bands of the doped cell in VASP (128 atoms): 6,125 s on 32 vCPUs (Intel Xeon).", "TASK bands of the undoped cell in VASP (128 atoms): 7,099 s on 32 vCPUs (AMD EPYC).", "TASK bands of the undoped cell with carriers in a uniform background in VASP (128 atoms): 3,866 s on 32 vCPUs (AMD EPYC).", "LAK bands of the doped cell in VASP (128 atoms): 4,895 s on 32 vCPUs (AMD EPYC).", "LAK bands of the undoped cell in VASP (128 atoms): 6,233 s on 32 vCPUs (AMD EPYC).", "LAK bands of the undoped cell with carriers in a uniform background in VASP (128 atoms): 4,467 s on 32 vCPUs (Intel Xeon).", "r²SCAN stress of the doped cell in VASP (128 atoms): 6,712 s on 60 vCPUs (AMD EPYC).", "r²SCAN stress of the undoped cell in VASP (128 atoms): 9,825 s on 60 vCPUs (Intel Xeon)."]}